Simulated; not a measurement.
{"material": "amorphous SiO₂/largely crystalline HfO₂ with an oxide layer of 50% Ce and 50% Ge", "family": "dipole layers between amorphous silica and largely crystalline hafnia", "design": {"dopant": "Ge", "codopant": "Ce", "share": 50}, "added_cations_1e14_per_cm2": {"Ce": 3.63, "Ge": 3.63}, "method": "Learned potentials made this structure. NEP89 quenched the two films, and PET-MAD relaxed them, and then, with every mass set to 25 u, melted the middle of the stack at 5000 K, held it at 3200 K for 4.5 ps, cooled it to 1400 K in 9 ps and then to 100 K, and relaxed it. r²SCAN at 500 eV (PAW, Γ point, dipole correction) then relaxed it for up to 12 steps, towards 0.12 eV/Å. Atoms tagged 0 stayed where the potentials put them, and those tagged 2 moved as one body. The undoped stacks' and crystalline oxides' values were calculated beforehand in the DFT code, with the same PAW files. A threshold shift is the vacuum step of a blank, which is the same stack with a layer of HfO₂, less this stack's.", "check_against_measurements": "This method missed its check: for six elements, differences between mean shifts were 0.32 V off, where 0.25 was allowed and predicting no change gives 0.44. That supports a large change's direction, and not its size. The other quantities are unchecked. No measured shift was compared for Ce. No measured shift was compared for Ge.", "limits": "There is no silicon channel, gate metal or fixed charge, and the layer was put at the interface by hand. The potentials have no explicit long-range electrostatics. PET-MAD's energies favour large dipoles more than r²SCAN's do, so it probably exaggerates differences between layers. The slab's free faces can set its gap. The melt's height is fixed by an assumed volume for each oxide, which the added thickness mostly repeats.", "note": "This is one small glass. Its step scatters from glass to glass by 0.6 to 1.2 V, depending on the layer, so only the mean of many is a prediction. A state's shares are as the DFT code divides it among the atoms, and another division would give other shares.", "zero_of_the_shifts": "The blank only adds HfO₂ to HfO₂, which should shift nothing, yet its vacuum step lies 0.26 ± 0.05 V from that of the stack with no layer, for an unknown cause. So the zero of these shifts is unsure by about that much, and those from the blank were mostly more negative than the measured ones.", "threshold_shift_of_all_cells_V": {"mean": -0.392, "standard_error": 0.061, "cells": 122, "mean_from_the_stack_with_no_layer": -0.126}, "r2SCAN": {"vacuum_step_hafnia_less_silica_eV": -1.426, "slab_gap_eV": 1.613, "highest_filled_state_shares": {"O": 0.95, "Si": 0.0, "Hf": 0.04, "Ge": 0.0, "Ce": 0.0}, "lowest_empty_state_shares": {"O": 0.04, "Si": 0.0, "Hf": 0.0, "Ge": 0.0, "Ce": 0.95}, "threshold_shift_V": 0.542, "largest_force_left_eV_per_angstrom": 0.093, "dopants": {"Ce": {"effective_coordination_number": 5.28, "oxygen_bond_angstrom": 2.245, "share_of_its_oxygens_on_Si": 0.11, "share_of_its_oxygens_on_Hf": 0.72}, "Ge": {"effective_coordination_number": 4.2, "oxygen_bond_angstrom": 1.783, "share_of_its_oxygens_on_Si": 0.12, "share_of_its_oxygens_on_Hf": 0.56}}, "Si_O_Si_bridges": 44, "oxygens_on_one_Si": 8, "O_O_bonds": 0}, "structure_from_the_learned_potentials": {"cell_angstrom": [10.5, 10.5, 29.0], "elements": "O Si O O O O Si O O O Si O O Si O O Si Si Si O O Si O O O Si Si O Si O O O Si O O Si Si O O Si O Si O Si O O O O Si Si O O Si O O Si O O Si O O O O O O O Si O O O Si O O O Hf O O O O O Hf O O Hf O O Hf O O O Hf O O O Hf O O O Hf O Hf O O O O O O O O O O O Hf O O Hf Hf Hf O O Hf O O Hf Hf Hf Hf Hf Hf Hf O O O Hf Hf Hf O O O O O O Hf O O O O O Ge O Ge Ge O Ce O O Ce O O Ce O Ge O O O O Ce O", "tags": "010010001011001101110100101100110100100110001000000100100001011101101111112212221112112212212112212111222112122222112122222121222111111121111212111111111111111111111111", "positions_angstrom": [[7.891, 5.193, 6.267], [9.209, 1.775, 10.343], [6.822, 0.282, 7.997], [1.609, 0.13, 7.947], [1.932, 1.446, 10.142], [0.536, 1.276, 5.826], [8.693, 3.921, 6.931], [8.406, 7.182, 7.968], [3.956, 8.796, 11.959], [0.491, 7.145, 7.86], [8.837, 4.732, 10.048], [7.725, 1.93, 9.792], [2.058, 3.404, 5.317], [9.74, 7.282, 8.907], [9.789, 6.058, 10.009], [7.222, 9.092, 9.879], [4.563, 2.6, 8.206], [2.715, 7.76, 11.638], [3.744, 3.904, 10.674], [2.74, 3.347, 11.822], [5.439, 8.671, 7.7], [8.645, 9.29, 10.673], [3.94, 5.146, 5.178], [1.858, 6.798, 5.588], [3.083, 4.985, 9.683], [4.308, 0.776, 5.877], [5.939, 5.786, 11.079], [7.995, 8.914, 18.999], [6.03, 9.64, 8.85], [7.02, 7.79, 5.794], [5.854, 0.158, 12.66], [7.96, 2.054, 13.174], [7.302, 1.797, 8.263], [9.763, 8.715, 9.617], [4.41, 7.724, 5.432], [0.564, 7.515, 6.264], [5.412, 6.933, 13.997], [9.622, 7.086, 5.636], [4.414, 2.258, 5.128], [2.219, 1.771, 11.688], [9.131, 0.326, 11.066], [1.221, 1.483, 8.75], [6.127, 2.892, 8.303], [3.434, 6.524, 5.914], [5.06, 4.456, 11.417], [3.928, 3.719, 7.251], [5.436, 10.142, 5.52], [4.317, 1.161, 7.468], [8.194, 6.815, 6.388], [3.628, 3.622, 5.662], [8.135, 2.38, 6.979], [7.991, 0.81, 18.213], [0.884, 2.815, 6.246], [3.536, 6.479, 7.524], [10.135, 1.58, 9.044], [1.424, 10.497, 6.325], [8.848, 4.271, 8.492], [2.868, 0.084, 5.589], [5.616, 8.594, 6.083], [9.446, 3.382, 10.916], [0.703, 9.109, 6.007], [7.44, 5.242, 10.71], [3.459, 0.824, 12.064], [4.994, 10.214, 10.018], [10.112, 3.799, 6.158], [4.08, 2.638, 9.726], [3.686, 6.402, 9.159], [1.507, 2.741, 7.762], [5.247, 6.448, 9.737], [8.8, 8.447, 12.03], [4.611, 10.248, 11.645], [2.854, 7.499, 10.01], [2.774, 6.403, 12.569], [4.617, 5.796, 18.012], [10.115, 0.544, 22.342], [8.368, 9.928, 22.056], [10.183, 6.08, 20.211], [6.616, 9.606, 23.867], [8.366, 7.204, 21.863], [8.363, 1.954, 21.856], [9.628, 9.902, 18.556], [6.574, 6.1, 20.157], [1.604, 6.2, 15.344], [4.865, 8.458, 23.445], [3.197, 0.409, 15.37], [9.06, 4.638, 14.327], [1.364, 8.46, 23.448], [1.364, 4.681, 22.058], [10.076, 1.797, 15.659], [4.864, 9.928, 22.053], [8.364, 3.205, 23.442], [9.503, 6.566, 17.184], [8.366, 4.679, 22.056], [0.824, 1.656, 12.438], [8.214, 2.159, 19.758], [3.116, 1.913, 23.812], [3.12, 7.164, 23.82], [6.554, 0.642, 20.276], [6.615, 5.793, 22.347], [9.302, 3.642, 19.17], [10.379, 8.634, 13.272], [3.103, 3.231, 19.916], [4.863, 4.68, 22.057], [6.612, 7.165, 23.815], [6.614, 1.913, 23.81], [3.073, 8.355, 19.748], [4.654, 5.541, 14.475], [4.861, 7.205, 21.86], [5.39, 8.722, 18.753], [4.863, 1.954, 21.856], [10.111, 1.912, 23.815], [1.364, 9.929, 22.055], [3.114, 0.544, 22.341], [1.362, 7.207, 21.866], [3.188, 0.687, 20.163], [1.569, 1.898, 19.602], [8.366, 8.457, 23.446], [0.748, 7.544, 16.473], [3.114, 9.606, 23.868], [1.361, 1.956, 21.858], [4.863, 3.205, 23.442], [10.116, 9.604, 23.871], [10.112, 7.162, 23.824], [3.435, 9.809, 18.479], [10.114, 5.795, 22.35], [1.395, 7.088, 19.735], [1.363, 3.207, 23.444], [6.617, 0.542, 22.34], [3.114, 5.795, 22.349], [4.894, 2.163, 19.66], [2.872, 8.613, 16.908], [3.084, 5.846, 20.172], [6.584, 3.233, 19.724], [8.45, 6.089, 15.473], [4.836, 6.96, 19.622], [2.983, 4.594, 18.295], [6.614, 4.353, 23.87], [1.8, 0.586, 18.049], [1.448, 3.146, 17.986], [9.77, 9.667, 16.59], [1.648, 6.156, 17.976], [10.114, 4.352, 23.872], [2.632, 5.118, 14.206], [3.113, 4.353, 23.872], [4.473, 8.2, 14.521], [1.442, 3.458, 14.335], [9.823, 10.4, 13.844], [6.8, 6.95, 14.819], [3.137, 9.159, 15.216], [1.488, 8.758, 14.77], [6.611, 10.074, 18.812], [6.605, 1.22, 13.904], [0.518, 8.492, 18.596], [8.418, 5.562, 18.972], [5.835, 6.746, 12.4], [3.178, 4.108, 16.092], [9.874, 2.88, 13.542], [9.803, 7.466, 14.804], [10.141, 0.857, 20.008], [1.926, 2.09, 16.075], [4.532, 3.095, 17.883], [9.151, 0.298, 15.385], [7.396, 0.265, 15.223], [1.318, 8.502, 11.929], [5.119, 0.566, 18.251], [5.691, 2.434, 14.797], [5.48, 4.079, 16.196], [7.376, 4.959, 16.898]]}, "structure_after_r2SCAN": {"cell_angstrom": [10.5, 10.5, 29.0], "elements": "O Si O O O O Si O O O Si O O Si O O Si Si Si O O Si O O O Si Si O Si O O O Si O O Si Si O O Si O Si O Si O O O O Si Si O O Si O O Si O O Si O O O O O O O Si O O O Si O O O Hf O O O O O Hf O O Hf O O Hf O O O Hf O O O Hf O O O Hf O Hf O O O O O O O O O O O Hf O O Hf Hf Hf O O Hf O O Hf Hf Hf Hf Hf Hf Hf O O O Hf Hf Hf O O O O O O Hf O O O O O Ge O Ge Ge O Ce O O Ce O O Ce O Ge O O O O Ce O", "tags": "010010001011001101110100101100110100100110001000000100100001011101101111112212221112112212212112212111222112122222112122222121222111111121111212111111111111111111111111", "positions_angstrom": [[7.891, 5.193, 6.267], [9.203, 1.749, 10.322], [6.822, 0.282, 7.997], [1.609, 0.13, 7.947], [1.984, 1.502, 10.11], [0.536, 1.276, 5.826], [8.693, 3.921, 6.931], [8.406, 7.182, 7.968], [3.858, 8.846, 11.968], [0.491, 7.145, 7.86], [8.901, 4.708, 10.041], [7.722, 1.943, 9.791], [2.058, 3.404, 5.317], [9.74, 7.282, 8.907], [9.826, 6.054, 10.008], [7.198, 9.08, 9.874], [4.563, 2.6, 8.206], [2.721, 7.74, 11.517], [3.776, 3.934, 10.656], [2.768, 3.386, 11.834], [5.439, 8.671, 7.7], [8.626, 9.28, 10.64], [3.94, 5.146, 5.178], [1.858, 6.798, 5.588], [3.095, 5.011, 9.688], [4.308, 0.776, 5.877], [6.009, 5.747, 10.991], [8.117, 8.578, 18.652], [6.03, 9.64, 8.85], [7.02, 7.79, 5.794], [5.912, 0.004, 12.581], [7.946, 1.983, 13.017], [7.302, 1.797, 8.263], [9.742, 8.733, 9.576], [4.41, 7.724, 5.432], [0.564, 7.515, 6.264], [5.513, 6.824, 13.844], [9.622, 7.086, 5.636], [4.414, 2.258, 5.128], [2.295, 1.776, 11.65], [9.122, 0.307, 11.05], [1.221, 1.483, 8.75], [6.127, 2.892, 8.303], [3.434, 6.524, 5.914], [5.102, 4.453, 11.396], [3.928, 3.719, 7.251], [5.436, 10.142, 5.52], [4.317, 1.161, 7.468], [8.194, 6.815, 6.388], [3.628, 3.622, 5.662], [8.135, 2.38, 6.979], [8.182, 0.488, 17.834], [0.884, 2.815, 6.246], [3.536, 6.479, 7.524], [10.136, 1.545, 9.035], [1.424, 10.497, 6.325], [8.848, 4.271, 8.492], [2.868, 0.084, 5.589], [5.616, 8.594, 6.083], [9.508, 3.344, 10.888], [0.703, 9.109, 6.007], [7.496, 5.177, 10.688], [3.591, 0.913, 12.017], [4.967, 10.2, 9.982], [10.112, 3.799, 6.158], [4.103, 2.66, 9.732], [3.749, 6.391, 9.118], [1.507, 2.741, 7.762], [5.325, 6.368, 9.636], [8.77, 8.402, 11.97], [4.624, 10.226, 11.6], [2.985, 7.56, 9.909], [2.845, 6.353, 12.375], [4.801, 5.549, 17.618], [10.322, 0.18, 21.957], [8.574, 9.564, 21.67], [10.424, 5.729, 19.835], [6.822, 9.242, 23.482], [8.573, 6.84, 21.478], [8.57, 1.59, 21.471], [9.769, 9.549, 18.293], [6.756, 5.772, 19.771], [1.695, 6.024, 14.993], [5.071, 8.094, 23.059], [3.364, 0.243, 15.068], [9.134, 4.59, 14.017], [1.571, 8.096, 23.063], [1.57, 4.317, 21.673], [10.126, 1.688, 15.57], [5.071, 9.565, 21.668], [8.571, 2.841, 23.057], [9.7, 6.365, 16.942], [8.572, 4.315, 21.67], [0.933, 1.528, 12.408], [8.413, 1.831, 19.392], [3.323, 1.549, 23.426], [3.326, 6.8, 23.435], [6.736, 0.302, 19.889], [6.822, 5.429, 21.962], [9.537, 3.293, 18.862], [10.414, 8.593, 13.104], [3.293, 2.911, 19.588], [5.069, 4.316, 21.671], [6.818, 6.801, 23.43], [6.82, 1.549, 23.424], [3.296, 8.039, 19.392], [4.717, 5.435, 14.23], [5.068, 6.841, 21.475], [5.549, 8.436, 18.344], [5.069, 1.59, 21.47], [10.318, 1.548, 23.429], [1.571, 9.566, 21.67], [3.321, 0.18, 21.956], [1.568, 6.843, 21.48], [3.37, 0.363, 19.796], [1.744, 1.616, 19.254], [8.573, 8.093, 23.061], [0.929, 7.359, 16.174], [3.32, 9.242, 23.483], [1.568, 1.593, 21.473], [5.07, 2.841, 23.056], [10.323, 9.24, 23.486], [10.319, 6.798, 23.439], [3.618, 9.535, 18.151], [10.321, 5.431, 21.964], [1.612, 6.79, 19.374], [1.57, 2.843, 23.059], [6.823, 0.178, 21.955], [3.32, 5.431, 21.963], [5.084, 1.868, 19.285], [2.959, 8.394, 16.58], [3.304, 5.526, 19.792], [6.791, 2.904, 19.358], [8.599, 5.966, 15.249], [5.041, 6.679, 19.258], [3.159, 4.313, 17.976], [6.82, 3.989, 23.484], [2.037, 0.383, 17.668], [1.612, 2.92, 17.685], [9.963, 9.467, 16.337], [1.863, 5.9, 17.613], [10.321, 3.988, 23.486], [2.736, 4.926, 13.898], [3.319, 3.989, 23.486], [4.661, 8.116, 14.363], [1.444, 3.332, 14.21], [9.883, 10.368, 13.711], [6.858, 6.721, 14.732], [3.254, 9.011, 14.915], [1.609, 8.626, 14.469], [6.777, 9.777, 18.402], [6.664, 1.081, 13.778], [0.742, 8.244, 18.314], [8.643, 5.239, 18.651], [5.935, 6.764, 12.259], [3.322, 3.899, 15.774], [9.893, 2.713, 13.447], [9.902, 7.363, 14.588], [10.33, 0.519, 19.66], [2.054, 1.895, 15.773], [4.72, 2.883, 17.554], [9.227, 0.182, 15.284], [7.473, 0.136, 15.086], [1.266, 8.391, 11.7], [5.292, 0.292, 17.856], [5.715, 2.297, 14.612], [5.633, 4.008, 15.926], [7.623, 4.725, 16.656]]}, "run_times": ["melt and quench of 2 cells with the learned potential PET-MAD, 64 runs (168 atoms): 2,917 to 5,629 s each on 4 vCPUs (AMD EPYC, Intel Xeon).", "r²SCAN relaxation, 128 runs (168 atoms): 474 to 12,619 s each on 16 vCPUs (AMD EPYC, Intel Xeon).", "HSE06 single point, 4 runs (168 atoms): 518 to 1,249 s each on 16 vCPUs (AMD EPYC, Intel Xeon)."]}